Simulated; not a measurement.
{"material": "Ti₄P₃ on GaAs(110)", "family": "metallic compounds on III–V and II–VI semiconductors", "design": {"semiconductor": "GaAs", "face": "(110)", "contact": "Ti4P3"}, "name": "Ti₄P₃ on GaAs(110)", "semiconductor": "GaAs", "semiconductor_face": "(110)", "contact": "Ti4P3", "contact_structure": "relaxed from COD 1539452", "contact_space_group": "I-43d", "spin": "none, so any magnetic order is left out", "terminating_element": null, "segregated_element": null, "method": "Periodic cells of alternating semiconductor and contact, each with two interfaces and its own orientation of the contact, which takes the strain. The learned potential PET-MAD chose each cell's endings and arrangement. Our DFT code then relaxed all but the semiconductor's middle in r²SCAN (PAW, 480 eV). A barrier joins r²SCAN's Fermi level to the bulk's HSE06 band edges through the electrostatic potential in that middle, with spin–orbit coupling in the valence edge. It and the interface energy are means of the cell's two interfaces. The interface energy is against the bulk semiconductor and the strained contact, whose strain energy is the learned potential's, at the chemical potentials given, which are in the middle of any range that is left free, and against the pure element for any added atoms. That with no reservoir has each cell at the potentials that favour it least, of those that the two crystals allow. A relaxation has settled once its forces are under 0.12 eV/Å and the next step promises under 0.03 eV, or once they are under 0.35 eV/Å and two steps have gained under 0.03 eV.", "check_against_measurements": {"summary": "This method failed its comparison with measurements on such contacts. Against 47 published barriers of cleanly laid contacts on III–V crystals, nearly all pure metals and two on an antimony-covered face, it was 0.30 eV off (root mean square), and 0.19 eV too low on average. The difference between two contacts on one crystal was 0.22 eV off, which is worse than the 0.17 eV of predicting none, though the difference between two semiconductors under one metal did beat that. These compounds, the ordered alloys and interface energies are unchecked. So these values are this method's, and aren't known to be a real contact's.", "properties": {}}, "notes": ["arsenic's chemical potential is against its layers as r²SCAN relaxed them, which lie much further apart than in grey arsenic", "every interface is clean and at 0 K; the search lets the outer 3 to 4 Å of each crystal mix, which for a reactive metal can take up most or all of the contact, as that may be only 11 Å thick", "the search is short and can miss the lowest arrangement, and the barriers have no image lowering or band bending", "the k-mesh is shifted to leave out the zone's centre, so states at a band's very edge aren't sampled; a negative barrier means that the Fermi level lies in the band, and its size is rough", "VASP supplied the band edges' small steps from the k-mesh to the true extrema, and the spin–orbit shift"], "caution": "Some of these results are doubtful; see the notes after them.", "electron_barrier_eV": 0.59, "hole_barrier_eV": 0.63, "hse06_band_gap_eV": 1.23, "interface_energy_J_per_m2": 1.03, "interface_energy_with_no_reservoir_J_per_m2": 1.76, "values_are": "means over the cells", "cells_without_a_result": 0, "barrier_standard_error_eV": 0.1, "barrier_standard_error_is": "from the 0.14 eV by which such a contact's cells usually scatter", "chemical_potentials_against_the_elements_eV": {"Ga": -0.45, "As": -0.45, "Ti": -1.1, "P": -1.47}, "cells": [{"contact_face": "(110)", "contact_strains_percent": [-6.3, -6.3], "area_angstrom2": 68.2, "formula": "As42Ga37P32Ti48", "electron_barrier_eV": 0.6, "hole_barrier_eV": 0.63, "interface_energy_J_per_m2": 1.01, "rough_electron_barriers_at_the_semiconductors_upper_and_lower_faces_from_the_field_in_its_middle_eV": [0.71, 0.48], "k_mesh": [4, 4, 1], "largest_force_eV_per_angstrom": 0.112, "relaxation_settled": true, "thickest_mixed_layer_angstrom": 0.4, "contact_atoms": 80, "contact_atoms_over_3.6_angstrom_from_the_semiconductors": 55, "structure_from_the_learned_potential": {"lattice_angstrom": [[4.01, 5.671, 0.0], [-8.019, 5.671, 0.0], [-2.37, 0.002, 43.207]], "species": ["Ti", "Ti", "P", "P", "P", "P", "P", "Ti", "P", "Ti", "Ti", "Ti", "Ti", "Ti", "P", "Ti", "P", "Ti", "As", "As", "Ti", "Ga", "As", "As", "Ga", "As", "Ga", "As", "Ga", "As", "As", "Ga", "As", "Ga", "Ga", "Ga", "Ga", "Ga", "As", "As", "As", "Ga", "As", "Ga", "As", "Ga", "As", "Ga", "As", "Ga", "As", "Ga", "As", "Ga", "As", "Ga", "As", "Ga", "As", "Ga", "As", "Ga", "As", "Ga", "As", "Ga", "As", "Ga", "As", "Ga", "As", "Ga", "As", "Ga", "As", "Ga", "As", "Ga", "As", "Ga", "As", "Ga", "As", "As", "As", "As", "Ga", "Ga", "Ga", "Ga", "Ga", "Ga", "As", "As", "As", "As", "As", "As", "Ti", "Ti", "Ti", "Ti", "Ti", "Ti", "P", "P", "Ti", "P", "P", "P", "P", "Ti", "Ti", "Ti", "Ti", "Ti", "Ti", "Ti", "Ti", "P", "P", "P", "P", "P", "P", "Ti", "Ti", "Ti", "Ti", "Ti", "Ti", "Ti", "Ti", "P", "P", "P", "P", "P", "P", "Ti", "Ti", "Ti", "Ti", "Ti", "Ti", "Ti", "Ti", "P", "P", "P", "P", "P", "P", "Ti", "Ti", "Ti", "Ti", "Ti", "Ti"], "cartesian_positions_angstrom": [[-5.256, 4.505, -18.047], [0.669, 4.593, -17.94], [-4.554, 6.747, -17.923], [1.412, 6.832, -17.866], [0.45, 2.194, -17.343], [-1.527, 7.836, -17.213], [-3.506, 10.226, -16.989], [-5.332, 8.795, -16.791], [-1.48, 4.521, -16.519], [-3.31, 3.076, -16.426], [2.898, 6.295, -16.128], [-6.197, 6.274, -16.033], [-3.302, 6.38, -15.929], [-0.206, 6.356, -15.722], [1.539, 4.678, -15.311], [-2.548, 8.969, -15.235], [-4.61, 4.618, -15.039], [0.084, 2.941, -14.983], [-5.037, 7.837, -14.402], [1.627, 7.617, -14.234], [-2.227, 4.54, -14.001], [-7.732, 5.786, -13.916], [-1.822, 6.963, -13.797], [-0.14, 4.174, -12.249], [-5.997, 8.584, -12.162], [-3.968, 4.377, -12.034], [-1.924, 8.603, -11.934], [-3.972, 10.038, -11.958], [-2.101, 2.755, -11.82], [-5.977, 7.162, -10.105], [-1.976, 7.101, -10.009], [-0.059, 5.56, -10.121], [1.963, 6.944, -9.957], [-3.986, 5.719, -10.009], [-3.936, 11.393, -9.95], [-6.006, 8.515, -8.034], [-2.038, 2.819, -8.009], [-1.974, 8.506, -7.993], [-0.022, 4.22, -8.056], [-4.009, 4.274, -8.023], [-3.983, 9.919, -8.006], [-4.01, 5.671, -6.015], [-2.005, 7.088, -6.015], [0.0, 0.0, -6.015], [-6.015, 7.088, -6.015], [0.0, 5.671, -6.015], [-2.005, 1.418, -6.015], [-2.005, 8.506, -4.01], [-4.01, 4.253, -4.01], [2.005, 2.835, -4.01], [-4.01, 9.924, -4.01], [-2.005, 2.835, -4.01], [0.0, 4.253, -4.01], [-4.01, 5.671, -2.005], [-2.005, 7.088, -2.005], [0.0, 0.0, -2.005], [-6.015, 7.088, -2.005], [0.0, 5.671, -2.005], [-2.005, 1.418, -2.005], [-2.005, 8.506, 0.0], [-4.01, 4.253, 0.0], [2.005, 2.835, 0.0], [-4.01, 9.924, 0.0], [-2.005, 2.835, 0.0], [0.0, 4.253, 0.0], [-4.01, 5.671, 2.005], [-2.005, 7.088, 2.005], [0.0, 0.0, 2.005], [-6.015, 7.088, 2.005], [0.0, 5.671, 2.005], [-2.005, 1.418, 2.005], [-2.005, 8.506, 4.01], [-4.01, 4.253, 4.01], [2.005, 2.835, 4.01], [-4.01, 9.924, 4.01], [-2.005, 2.835, 4.01], [0.0, 4.253, 4.01], [-4.01, 5.671, 6.015], [-2.005, 7.088, 6.015], [0.0, 0.0, 6.015], [-6.015, 7.088, 6.015], [0.0, 5.671, 6.015], [-2.005, 1.418, 6.015], [-3.967, 9.876, 7.934], [-4.048, 4.253, 7.998], [0.004, 4.214, 8.008], [-2.046, 2.85, 8.054], [-1.977, 8.438, 8.051], [-5.999, 8.485, 8.097], [-3.966, 11.511, 9.679], [-0.018, 5.678, 9.946], [-4.026, 5.635, 10.009], [-2.046, 7.093, 10.104], [1.993, 7.14, 10.161], [-5.961, 7.217, 10.303], [-4.153, 10.166, 11.669], [-3.92, 3.88, 11.737], [0.046, 3.987, 11.814], [-0.268, 1.544, 12.174], [-2.173, 8.45, 12.315], [-5.724, 8.608, 12.838], [1.432, 5.781, 12.874], [-4.849, 5.726, 13.16], [-1.967, 4.5, 13.344], [-0.957, 6.766, 13.722], [-6.866, 6.845, 14.005], [-3.541, 10.256, 14.093], [-1.879, 2.178, 14.178], [-3.748, 7.784, 14.299], [2.152, 4.57, 14.809], [-3.848, 4.632, 15.011], [0.274, 3.202, 15.144], [-1.555, 8.735, 15.214], [0.531, 6.303, 15.603], [-5.531, 6.351, 15.899], [-0.565, 0.707, 15.836], [-2.451, 6.3, 15.903], [-2.613, 3.105, 16.386], [-4.693, 8.803, 16.458], [-0.806, 4.608, 16.789], [-2.856, 10.237, 16.664], [-0.755, 7.79, 17.29], [1.108, 2.236, 17.248], [2.038, 6.793, 17.733], [-3.896, 6.796, 17.785], [-4.641, 4.557, 17.973], [1.334, 4.581, 18.079], [-7.747, 5.776, 18.569], [-1.711, 5.766, 18.696], [-0.744, 2.924, 18.783], [-2.705, 8.62, 18.714], [0.374, 7.398, 19.423], [-5.689, 7.406, 19.301], [-2.95, 3.961, 19.631], [-4.926, 9.623, 19.622], [-5.864, 5.03, 20.094], [0.175, 5.01, 20.186], [0.197, 1.724, 20.654], [-1.814, 7.432, 20.638], [-3.661, 5.992, 20.879], [2.369, 5.958, 20.972], [-1.509, 3.506, 21.507], [-3.509, 9.14, 21.502], [-4.518, 3.506, 21.626], [1.495, 3.477, 21.679], [-0.687, 5.999, 22.271], [-6.657, 5.968, 22.266], [1.176, 7.448, 22.463], [-4.792, 7.366, 22.5], [-2.867, 5.027, 23.048], [3.204, 4.971, 23.021], [0.024, 3.942, 23.577], [-1.914, 9.614, 23.526], [-2.715, 7.408, 23.857], [-0.674, 1.718, 23.769], [-5.691, 8.558, 24.339], [-3.742, 2.942, 24.369], [1.285, 5.782, 24.378], [-4.691, 5.713, 24.66]]}, "structure_relaxed_in_r2scan": {"lattice_angstrom": [[4.01, 5.671, 0.0], [-8.019, 5.671, 0.0], [-2.339, -0.027, 43.496]], "species": ["Ti", "Ti", "P", "P", "P", "P", "P", "Ti", "P", "Ti", "Ti", "Ti", "Ti", "Ti", "P", "Ti", "P", "Ti", "As", "As", "Ti", "Ga", "As", "As", "Ga", "As", "Ga", "As", "Ga", "As", "As", "Ga", "As", "Ga", "Ga", "Ga", "Ga", "Ga", "As", "As", "As", "Ga", "As", "Ga", "As", "Ga", "As", "Ga", "As", "Ga", "As", "Ga", "As", "Ga", "As", "Ga", "As", "Ga", "As", "Ga", "As", "Ga", "As", "Ga", "As", "Ga", "As", "Ga", "As", "Ga", "As", "Ga", "As", "Ga", "As", "Ga", "As", "Ga", "As", "Ga", "As", "Ga", "As", "As", "As", "As", "Ga", "Ga", "Ga", "Ga", "Ga", "Ga", "As", "As", "As", "As", "As", "As", "Ti", "Ti", "Ti", "Ti", "Ti", "Ti", "P", "P", "Ti", "P", "P", "P", "P", "Ti", "Ti", "Ti", "Ti", "Ti", "Ti", "Ti", "Ti", "P", "P", "P", "P", "P", "P", "Ti", "Ti", "Ti", "Ti", "Ti", "Ti", "Ti", "Ti", "P", "P", "P", "P", "P", "P", "Ti", "Ti", "Ti", "Ti", "Ti", "Ti", "Ti", "Ti", "P", "P", "P", "P", "P", "P", "Ti", "Ti", "Ti", "Ti", "Ti", "Ti"], "cartesian_positions_angstrom": [[-5.288, 4.54, -18.182], [0.61, 4.599, -18.142], [-4.59, 6.79, -17.916], [1.308, 6.834, -17.828], [0.418, 2.216, -17.404], [-1.54, 7.828, -17.276], [-3.522, 10.26, -17.051], [-5.394, 8.865, -16.783], [-1.486, 4.544, -16.612], [-3.367, 3.123, -16.394], [2.881, 6.322, -16.175], [-6.203, 6.3, -16.017], [-3.274, 6.356, -15.967], [-0.16, 6.308, -15.674], [1.707, 4.716, -15.044], [-2.499, 8.97, -15.335], [-4.596, 4.658, -14.934], [0.085, 3.054, -15.068], [-4.996, 7.907, -14.43], [1.686, 7.681, -14.252], [-2.223, 4.565, -14.056], [-7.932, 5.656, -13.989], [-1.842, 6.981, -13.822], [-0.166, 4.142, -12.197], [-5.986, 8.604, -12.166], [-3.944, 4.348, -11.984], [-1.933, 8.619, -11.964], [-3.979, 10.049, -11.919], [-2.108, 2.745, -11.776], [-5.969, 7.17, -10.102], [-1.974, 7.118, -10.018], [-0.08, 5.537, -10.112], [1.942, 6.922, -9.919], [-3.981, 5.73, -9.998], [-3.937, 11.417, -9.931], [-6.006, 8.519, -8.041], [-2.039, 2.818, -8.01], [-1.976, 8.508, -8.001], [-0.027, 4.22, -8.038], [-4.006, 4.279, -8.018], [-3.98, 9.926, -8.001], [-4.01, 5.671, -6.015], [-2.005, 7.088, -6.015], [0.0, 0.0, -6.015], [-6.015, 7.088, -6.015], [0.0, 5.671, -6.015], [-2.005, 1.418, -6.015], [-2.005, 8.506, -4.01], [-4.01, 4.253, -4.01], [2.005, 2.835, -4.01], [-4.01, 9.924, -4.01], [-2.005, 2.835, -4.01], [0.0, 4.253, -4.01], [-4.01, 5.671, -2.005], [-2.005, 7.088, -2.005], [0.0, 0.0, -2.005], [-6.015, 7.088, -2.005], [0.0, 5.671, -2.005], [-2.005, 1.418, -2.005], [-2.005, 8.506, 0.0], [-4.01, 4.253, 0.0], [2.005, 2.835, 0.0], [-4.01, 9.924, 0.0], [-2.005, 2.835, 0.0], [0.0, 4.253, 0.0], [-4.01, 5.671, 2.005], [-2.005, 7.088, 2.005], [0.0, 0.0, 2.005], [-6.015, 7.088, 2.005], [0.0, 5.671, 2.005], [-2.005, 1.418, 2.005], [-2.005, 8.506, 4.01], [-4.01, 4.253, 4.01], [2.005, 2.835, 4.01], [-4.01, 9.924, 4.01], [-2.005, 2.835, 4.01], [0.0, 4.253, 4.01], [-4.01, 5.671, 6.015], [-2.005, 7.088, 6.015], [0.0, 0.0, 6.015], [-6.015, 7.088, 6.015], [0.0, 5.671, 6.015], [-2.005, 1.418, 6.015], [-3.961, 9.883, 7.931], [-4.028, 4.244, 7.983], [0.009, 4.204, 7.969], [-2.028, 2.825, 8.069], [-1.973, 8.446, 8.058], [-5.985, 8.482, 8.103], [-3.944, 11.52, 9.688], [-0.013, 5.654, 9.911], [-4.026, 5.648, 9.983], [-2.027, 7.09, 10.108], [1.989, 7.102, 10.134], [-5.953, 7.224, 10.277], [-4.09, 10.144, 11.665], [-3.875, 3.912, 11.736], [0.026, 3.994, 11.753], [-0.386, 1.566, 12.25], [-2.116, 8.475, 12.337], [-5.763, 8.604, 12.786], [1.342, 5.783, 12.987], [-4.838, 5.704, 13.233], [-1.905, 4.446, 13.388], [-1.009, 6.737, 13.776], [-6.873, 6.852, 13.994], [-3.576, 10.25, 14.098], [-1.878, 2.147, 14.255], [-3.778, 7.781, 14.277], [2.13, 4.542, 14.839], [-3.842, 4.56, 15.011], [0.286, 3.173, 15.279], [-1.596, 8.735, 15.27], [0.48, 6.286, 15.634], [-5.526, 6.327, 15.889], [-0.571, 0.681, 15.885], [-2.498, 6.264, 15.909], [-2.626, 3.084, 16.418], [-4.721, 8.801, 16.475], [-0.834, 4.601, 16.868], [-2.876, 10.239, 16.742], [-0.804, 7.776, 17.336], [1.105, 2.185, 17.325], [2.023, 6.758, 17.765], [-3.925, 6.792, 17.791], [-4.661, 4.549, 18.09], [1.33, 4.555, 18.203], [-7.792, 5.765, 18.645], [-1.776, 5.779, 18.738], [-0.791, 2.91, 18.838], [-2.76, 8.636, 18.792], [0.344, 7.387, 19.426], [-5.695, 7.4, 19.357], [-2.967, 3.944, 19.77], [-4.944, 9.614, 19.782], [-5.872, 5.0, 20.204], [0.142, 4.987, 20.282], [0.173, 1.733, 20.719], [-1.837, 7.428, 20.684], [-3.672, 5.977, 21.074], [2.339, 5.972, 21.152], [-1.491, 3.476, 21.615], [-3.513, 9.098, 21.642], [-4.504, 3.461, 21.79], [1.499, 3.451, 21.839], [-0.703, 6.004, 22.336], [-6.672, 5.964, 22.323], [1.161, 7.456, 22.702], [-4.812, 7.344, 22.726], [-2.893, 5.01, 23.205], [3.176, 4.973, 23.187], [0.009, 3.957, 23.692], [-1.935, 9.611, 23.645], [-2.725, 7.415, 24.098], [-0.669, 1.713, 24.009], [-5.734, 8.578, 24.538], [-3.823, 2.922, 24.609], [1.239, 5.815, 24.624], [-4.746, 5.702, 24.879]]}}, {"contact_face": "(110)", "contact_strains_percent": [-6.3, -6.3], "area_angstrom2": 68.2, "formula": "As39Ga36P28Ti40", "electron_barrier_eV": 0.59, "hole_barrier_eV": 0.64, "interface_energy_J_per_m2": 1.05, "k_mesh": [4, 4, 1], "largest_force_eV_per_angstrom": 0.071, "relaxation_settled": true, "thickest_mixed_layer_angstrom": 0.2, "contact_atoms": 68, "contact_atoms_over_3.6_angstrom_from_the_semiconductors": 46, "structure_from_the_learned_potential": {"lattice_angstrom": [[4.01, 5.671, 0.0], [-8.019, 5.671, 0.0], [5.119, 0.164, 39.153]], "species": ["Ti", "P", "Ti", "P", "P", "P", "Ti", "P", "P", "Ti", "Ti", "Ti", "Ti", "Ti", "P", "P", "Ti", "Ga", "As", "As", "Ga", "As", "As", "As", "Ga", "As", "Ga", "Ga", "Ga", "Ga", "Ga", "As", "As", "As", "Ga", "As", "Ga", "As", "Ga", "As", "Ga", "As", "Ga", "As", "Ga", "As", "Ga", "As", "Ga", "As", "Ga", "As", "Ga", "As", "Ga", "As", "Ga", "As", "Ga", "As", "Ga", "As", "Ga", "As", "Ga", "As", "Ga", "As", "Ga", "As", "Ga", "As", "Ga", "As", "Ga", "As", "As", "As", "As", "Ga", "Ga", "Ga", "Ga", "Ga", "Ga", "As", "As", "As", "As", "As", "Ti", "As", "Ga", "Ti", "Ti", "P", "P", "Ti", "Ti", "Ti", "Ti", "Ti", "P", "P", "Ti", "P", "P", "P", "Ti", "P", "Ti", "Ti", "Ti", "Ti", "Ti", "Ti", "Ti", "P", "P", "P", "P", "P", "P", "Ti", "Ti", "Ti", "Ti", "Ti", "Ti", "Ti", "Ti", "P", "P", "P", "P", "P", "P", "Ti", "Ti", "Ti", "Ti", "Ti", "Ti"], "cartesian_positions_angstrom": [[-1.453, 6.756, -16.032], [-2.143, 4.497, -16.063], [-7.3, 6.664, -15.946], [-4.102, 10.129, -15.666], [0.972, 3.391, -15.309], [-1.244, 9.154, -15.278], [-1.339, 2.397, -14.98], [0.732, 6.794, -14.776], [-5.095, 6.717, -14.71], [-3.398, 8.266, -14.243], [-0.496, 4.881, -14.128], [-3.442, 4.878, -14.125], [2.378, 5.061, -13.898], [-6.429, 5.01, -13.605], [-1.916, 6.619, -13.436], [-0.131, 1.103, -13.335], [-6.252, 8.097, -12.906], [-1.836, 3.048, -12.304], [-4.207, 9.499, -11.988], [0.446, 4.359, -11.879], [-1.963, 8.316, -11.784], [-4.248, 4.295, -11.868], [-6.059, 7.122, -10.282], [2.103, 7.234, -10.166], [-3.988, 11.314, -10.038], [-2.022, 6.946, -9.84], [0.144, 5.765, -9.931], [-4.135, 5.686, -9.885], [-6.035, 8.429, -8.117], [-1.958, 2.857, -8.047], [-2.026, 8.517, -7.969], [-4.048, 9.898, -8.036], [0.054, 4.266, -8.002], [-4.019, 4.215, -7.966], [-4.01, 5.671, -6.015], [-2.005, 7.088, -6.015], [0.0, 0.0, -6.015], [-6.015, 7.088, -6.015], [0.0, 5.671, -6.015], [-2.005, 1.418, -6.015], [-2.005, 8.506, -4.01], [-4.01, 4.253, -4.01], [2.005, 2.835, -4.01], [-4.01, 9.924, -4.01], [-2.005, 2.835, -4.01], [0.0, 4.253, -4.01], [-4.01, 5.671, -2.005], [-2.005, 7.088, -2.005], [0.0, 0.0, -2.005], [-6.015, 7.088, -2.005], [0.0, 5.671, -2.005], [-2.005, 1.418, -2.005], [-2.005, 8.506, 0.0], [-4.01, 4.253, 0.0], [2.005, 2.835, 0.0], [-4.01, 9.924, 0.0], [-2.005, 2.835, 0.0], [0.0, 4.253, 0.0], [-4.01, 5.671, 2.005], [-2.005, 7.088, 2.005], [0.0, 0.0, 2.005], [-6.015, 7.088, 2.005], [0.0, 5.671, 2.005], [-2.005, 1.418, 2.005], [-2.005, 8.506, 4.01], [-4.01, 4.253, 4.01], [2.005, 2.835, 4.01], [-4.01, 9.924, 4.01], [-2.005, 2.835, 4.01], [0.0, 4.253, 4.01], [-4.01, 5.671, 6.015], [-2.005, 7.088, 6.015], [0.0, 0.0, 6.015], [-6.015, 7.088, 6.015], [0.0, 5.671, 6.015], [-2.005, 1.418, 6.015], [-4.046, 9.813, 7.915], [-3.959, 4.241, 7.969], [-0.024, 4.25, 8.069], [-1.962, 8.515, 8.024], [-6.097, 8.445, 8.054], [-1.976, 2.768, 8.111], [-4.002, 5.842, 9.768], [-4.052, 11.217, 9.808], [0.053, 5.539, 10.167], [-1.876, 7.248, 10.142], [-6.069, 7.142, 10.16], [1.968, 7.124, 10.263], [-3.402, 4.629, 11.784], [-4.478, 9.821, 11.857], [-0.03, 1.134, 12.07], [-0.047, 3.757, 12.101], [-1.448, 8.929, 12.262], [-3.64, 7.331, 12.269], [-2.313, 2.605, 12.96], [-0.082, 6.817, 13.232], [-5.869, 6.767, 13.266], [1.69, 5.086, 13.581], [-1.53, 5.143, 13.887], [-3.256, 10.508, 13.999], [-4.403, 5.028, 14.097], [0.736, 2.686, 14.396], [-0.968, 1.106, 14.515], [-3.224, 6.993, 14.703], [-1.227, 8.227, 14.867], [-5.13, 9.255, 15.239], [-2.962, 3.531, 15.265], [0.007, 4.614, 15.695], [0.805, 6.811, 15.862], [-6.044, 4.634, 15.993], [-5.376, 6.882, 15.992], [-2.24, 5.654, 16.564], [-4.27, 11.339, 16.594], [-1.164, 2.802, 16.748], [-3.318, 8.507, 16.789], [1.701, 4.032, 17.36], [-4.224, 4.027, 17.363], [0.984, 1.806, 17.626], [-0.994, 7.47, 17.473], [-4.091, 6.438, 18.099], [1.906, 6.411, 18.103], [-2.096, 4.017, 18.611], [-4.174, 9.695, 18.675], [-6.287, 5.425, 18.815], [-0.284, 5.474, 18.875], [-0.436, 2.247, 19.492], [-2.413, 7.942, 19.422], [-5.434, 7.907, 19.644], [0.58, 7.943, 19.576], [2.727, 5.425, 20.291], [-3.272, 5.47, 20.169], [0.832, 4.013, 20.436], [-1.084, 9.682, 20.43], [-7.08, 6.415, 20.982], [-1.135, 6.449, 20.964], [2.002, 7.497, 21.451], [-3.98, 7.467, 21.584], [-3.207, 9.695, 21.715], [-1.332, 4.055, 21.766], [-0.131, 8.49, 22.324], [-6.326, 8.494, 22.326], [0.729, 5.679, 22.398], [-5.211, 5.64, 22.499]]}, "structure_relaxed_in_r2scan": {"lattice_angstrom": [[4.01, 5.671, 0.0], [-8.019, 5.671, 0.0], [5.147, 0.167, 39.29]], "species": ["Ti", "P", "Ti", "P", "P", "P", "Ti", "P", "P", "Ti", "Ti", "Ti", "Ti", "Ti", "P", "P", "Ti", "Ga", "As", "As", "Ga", "As", "As", "As", "Ga", "As", "Ga", "Ga", "Ga", "Ga", "Ga", "As", "As", "As", "Ga", "As", "Ga", "As", "Ga", "As", "Ga", "As", "Ga", "As", "Ga", "As", "Ga", "As", "Ga", "As", "Ga", "As", "Ga", "As", "Ga", "As", "Ga", "As", "Ga", "As", "Ga", "As", "Ga", "As", "Ga", "As", "Ga", "As", "Ga", "As", "Ga", "As", "Ga", "As", "Ga", "As", "As", "As", "As", "Ga", "Ga", "Ga", "Ga", "Ga", "Ga", "As", "As", "As", "As", "As", "Ti", "As", "Ga", "Ti", "Ti", "P", "P", "Ti", "Ti", "Ti", "Ti", "Ti", "P", "P", "Ti", "P", "P", "P", "Ti", "P", "Ti", "Ti", "Ti", "Ti", "Ti", "Ti", "Ti", "P", "P", "P", "P", "P", "P", "Ti", "Ti", "Ti", "Ti", "Ti", "Ti", "Ti", "Ti", "P", "P", "P", "P", "P", "P", "Ti", "Ti", "Ti", "Ti", "Ti", "Ti"], "cartesian_positions_angstrom": [[-1.512, 6.779, -16.067], [-2.16, 4.494, -16.057], [-7.289, 6.655, -15.992], [-4.108, 10.151, -15.62], [0.966, 3.394, -15.314], [-1.245, 9.167, -15.276], [-1.357, 2.384, -14.972], [0.73, 6.775, -14.79], [-5.094, 6.756, -14.73], [-3.424, 8.306, -14.176], [-0.523, 4.88, -14.137], [-3.461, 4.957, -14.096], [2.378, 5.064, -13.852], [-6.392, 5.033, -13.597], [-1.922, 6.63, -13.397], [-0.112, 1.119, -13.315], [-6.201, 8.096, -12.858], [-1.874, 3.028, -12.339], [-4.2, 9.511, -11.943], [0.424, 4.323, -11.875], [-1.984, 8.32, -11.751], [-4.26, 4.277, -11.842], [-6.054, 7.139, -10.245], [2.088, 7.248, -10.182], [-3.981, 11.333, -10.038], [-2.018, 6.935, -9.827], [0.144, 5.755, -9.949], [-4.138, 5.688, -9.884], [-6.032, 8.434, -8.106], [-1.956, 2.852, -8.056], [-2.026, 8.522, -7.97], [-4.047, 9.908, -8.029], [0.055, 4.271, -7.999], [-4.014, 4.216, -7.964], [-4.01, 5.671, -6.015], [-2.005, 7.088, -6.015], [0.0, 0.0, -6.015], [-6.015, 7.088, -6.015], [0.0, 5.671, -6.015], [-2.005, 1.418, -6.015], [-2.005, 8.506, -4.01], [-4.01, 4.253, -4.01], [2.005, 2.835, -4.01], [-4.01, 9.924, -4.01], [-2.005, 2.835, -4.01], [0.0, 4.253, -4.01], [-4.01, 5.671, -2.005], [-2.005, 7.088, -2.005], [0.0, 0.0, -2.005], [-6.015, 7.088, -2.005], [0.0, 5.671, -2.005], [-2.005, 1.418, -2.005], [-2.005, 8.506, 0.0], [-4.01, 4.253, 0.0], [2.005, 2.835, 0.0], [-4.01, 9.924, 0.0], [-2.005, 2.835, 0.0], [0.0, 4.253, 0.0], [-4.01, 5.671, 2.005], [-2.005, 7.088, 2.005], [0.0, 0.0, 2.005], [-6.015, 7.088, 2.005], [0.0, 5.671, 2.005], [-2.005, 1.418, 2.005], [-2.005, 8.506, 4.01], [-4.01, 4.253, 4.01], [2.005, 2.835, 4.01], [-4.01, 9.924, 4.01], [-2.005, 2.835, 4.01], [0.0, 4.253, 4.01], [-4.01, 5.671, 6.015], [-2.005, 7.088, 6.015], [0.0, 0.0, 6.015], [-6.015, 7.088, 6.015], [0.0, 5.671, 6.015], [-2.005, 1.418, 6.015], [-4.073, 9.807, 7.899], [-3.978, 4.215, 7.94], [-0.039, 4.252, 8.035], [-1.985, 8.52, 8.016], [-6.12, 8.437, 8.057], [-1.991, 2.758, 8.112], [-4.027, 5.832, 9.723], [-4.111, 11.254, 9.765], [0.015, 5.566, 10.124], [-1.963, 7.206, 10.07], [-6.094, 7.096, 10.112], [1.923, 7.149, 10.252], [-3.365, 4.699, 11.788], [-4.52, 9.85, 11.818], [-0.008, 1.151, 12.05], [-0.027, 3.773, 12.007], [-1.408, 9.012, 12.279], [-3.557, 7.427, 12.304], [-2.309, 2.608, 12.911], [-0.138, 6.861, 13.073], [-5.862, 6.749, 13.211], [1.689, 5.14, 13.555], [-1.496, 5.175, 13.864], [-3.28, 10.539, 13.946], [-4.368, 5.066, 14.109], [0.734, 2.742, 14.248], [-0.951, 1.156, 14.526], [-3.199, 7.027, 14.711], [-1.18, 8.206, 14.866], [-5.136, 9.287, 15.266], [-2.921, 3.526, 15.243], [0.055, 4.624, 15.63], [0.867, 6.803, 15.932], [-6.034, 4.626, 15.94], [-5.401, 6.904, 16.021], [-2.19, 5.641, 16.539], [-4.244, 11.312, 16.581], [-1.082, 2.796, 16.756], [-3.277, 8.491, 16.836], [1.708, 4.024, 17.35], [-4.204, 4.041, 17.322], [1.006, 1.781, 17.728], [-0.955, 7.469, 17.54], [-4.08, 6.452, 18.13], [1.945, 6.403, 18.173], [-2.08, 4.024, 18.584], [-4.167, 9.718, 18.692], [-6.261, 5.413, 18.952], [-0.274, 5.475, 18.999], [-0.454, 2.261, 19.548], [-2.426, 7.956, 19.45], [-5.428, 7.928, 19.746], [0.568, 7.97, 19.641], [2.754, 5.398, 20.391], [-3.266, 5.462, 20.181], [0.827, 4.011, 20.573], [-1.071, 9.677, 20.583], [-7.062, 6.429, 21.092], [-1.115, 6.464, 21.051], [1.998, 7.512, 21.509], [-3.947, 7.471, 21.661], [-3.18, 9.703, 21.876], [-1.321, 4.068, 21.951], [-0.072, 8.511, 22.463], [-6.288, 8.465, 22.431], [0.742, 5.678, 22.549], [-5.133, 5.613, 22.635]]}}], "notes_on_the_results": {"notes": ["in cells 1 and 2 the two interfaces together are rich in the semiconductor's anions, as the search could choose among a face's endings and add atoms; a real contact with fewer to draw on could have another barrier", "the search could add or remove atoms at the chemical potentials given, as if from a reservoir, and the interface energy includes what that gained; had the two crystals been their only source, with pure elements left over, the same cells would give 1.76 J/m², or less if those elements reacted in turn", "the calculated gap is 0.2 to 0.4 eV narrower than the measured one"]}, "run_times": ["structure search with the learned potential PET-MAD, 2 runs (143 to 159 atoms): 788 to 797 s each on 16 vCPUs (AMD EPYC, Intel Xeon).", "r²SCAN relaxation in our DFT code, 2 runs (143 to 159 atoms): 266 to 317 s each on 16 vCPUs (AMD EPYC).", "r²SCAN single point in our DFT code (159 atoms): 381 s on 60 vCPUs (AMD EPYC).", "r²SCAN single point in our DFT code (143 atoms): 626 s on 16 vCPUs (Intel Xeon)."]}